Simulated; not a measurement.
{"step": "CHC* → CH* + C*", "face": "C54-TiSi₂(111)", "about": "Part of a network of reactions for the thermal atomic layer deposition of TiSi2 on itself. The slab was cut from the crystal at rev-vdW-DF2's lattice (a = 4.805, b = 8.267, c = 8.541 Å), and is 6.9 Å thick, with its lowest 42% of atoms held and Si outermost. In rev-vdW-DF2 it had the lowest surface energy of 26 endings of 9 low-index faces that aren't polar, each in its smallest cell, at chemical potentials midway between those of the film's equilibria with its two neighbouring solids. In rev-vdW-DF2's tests of this slab with Cl, CO and an adatom, a finer k-mesh than the energies' moved an energy of adsorption by up to 0.01 eV (1.1%), a wider cell (where the site was the same) by 0.006 eV (0.5%), and more held layers by 0.04 eV (3.5%), where the percentages are of those energies' mean size. The film is taken to be this form of the crystal, though it may grow in another, or be amorphous.", "method": "Plane-wave PAW DFT in our DFT code. rev-vdW-DF2 made the structures and vibrations, from starts that learned potentials proposed, and r²SCAN+rVV10, optB88-vdW and RPBE are single points on those structures. optB88-vdW is close kin to rev-vdW-DF2, so their agreement shows little, and RPBE has no dispersion, so it binds large fragments too weakly. A star marks what is adsorbed. Each fragment is alone in its cell on a clean face, where a film that grows is crowded and rough. Energies are electronic, with no zero-point energy unless they say so. The slab is Ti24Si48, with its lowest 30 atoms held, in a cell of 1.36 nm² by 22.5 Å, with a dipole correction. Its k-mesh is 2×2 shifted for structures and 3×3 for energies, which are extrapolated from a Gaussian smearing of 0.2 eV. Each energy had a search for lower electronic states. rev-vdW-DF2's also tested for a magnet, and the other methods have spin only where it found one. Wavenumbers are with the slab held still, so by the reduced mass the stretch of a bond to one of its atoms is too low, by up to about half where that atom is much the lighter. Reactants and products are each at their lowest found, and apart, from runs that aren't among those timed here. Atoms count as bonded within 1.22 times the sum of their covalent radii plus 0.1 Å, and hollows of different stacking aren't told apart.", "search": "The learned potential PET-MAD began 18 scans and 40 guesses with the bonds half made, and refined the lowest, which it also tried at 24 other places. Another learned potential climbed from 32 copies of the lowest tops. DFT tried 2 of the lowest paths, and a lower one may exist. Moves between sites and conformers are taken to be faster than the step. One calculator jumped between all these structures, which is the likely cause of any warning on its trajectory's energy.", "known_errors": ["Against 15 barriers of small molecules on Ru, Rh, Ir and NiAl, derived from measurements (three are those of functionals that match molecular beams, one of them RPBE), the mean absolute error was 0.41 eV (46% of the mean size) in rev-vdW-DF2, 0.50 (55%) in r²SCAN+rVV10, 0.35 (39%) in optB88-vdW and 0.16 (18%) in RPBE. On average rev-vdW-DF2 put the 7 from the gas 0.56 eV (77%) too low, the 5 splittings on the surface 0.29 eV (31%) too low and the 3 recombinations 0.28 eV (22%) too high. In rev-vdW-DF2, 29 differences between them of over 0.2 eV (0.87 on average) were 58% off, and 86% had the right sign. So rev-vdW-DF2 missed our pass mark (0.2 eV and 25%, with differences under 50% off and 85% right in sign). RPBE met it. Trends between faces are barely tested. No measured case had a halogen, a precursor or a large ligand, or was on Mo or a silicide.", "A random 162 steps were searched again on PET-MAD alone, about three times as hard and from another seed. In rev-vdW-DF2 its top was over 0.1 eV lower (about 14% of a typical barrier) in 24, and that much higher in 11. Only 10 of the lower ones were converged saddles that lead to the products, and those were at most 0.5 eV lower.", "As a test of the program alone, VASP made r²SCAN+rVV10 single points on the same structures for 1099 steps of smaller fragments without spin. Its barriers differed from our DFT code's by a mean 0.004 eV (0.6% of their mean size), and by at most 0.03."], "outcome": "The top is a saddle that was converged on DFT's forces, with a negative curvature along its mode. DFT relaxations from its two sides gave the structures before and after it. Those could stop at 0.05 eV/Å, so either may be a shelf and no true minimum.", "top_above_the_reactants_eV": {"rev-vdW-DF2": 0.85, "r²SCAN+rVV10": 0.85, "optB88-vdW": 0.75, "RPBE": 0.84, "range": "0.10 eV, 12% of their mean size (0.10 eV without RPBE)"}, "reaction_energy_eV": {"rev-vdW-DF2": -0.26, "r²SCAN+rVV10": -0.34, "optB88-vdW": -0.32, "RPBE": -0.24, "range": "0.10 eV, 34% of their mean size (0.08 eV without RPBE)", "signs": "agree"}, "rates": {"about": "By transition-state theory, at kT/h over the highest in free energy of the top and the two sides, with no tunnelling, diffusion or count of equivalent paths. Where two fragments meet, a constant is per site, and is to be multiplied by both coverages. The adsorbate's atoms vibrate harmonically on a rigid slab, with imaginary modes and those under 50 cm⁻¹ raised to that, which understates the entropy of what is loosely bound.", "°C": [200, 300, 400], "forward": {"rev-vdW-DF2_zero_point_change_to_the_top_eV": -0.05, "rev-vdW-DF2_prefactor_over_the_top_at_300_°C_per_s": "9.2e+12", "log10_rate_constant_per_s": {"rev-vdW-DF2": [4.4, 6.0, 7.1], "r²SCAN+rVV10": [4.4, 6.0, 7.1], "optB88-vdW": [5.5, 6.9, 7.8], "RPBE": [4.6, 6.1, 7.1], "range": [1.1, 0.9, 0.7], "range_without_RPBE": [1.1, 0.9, 0.7]}}, "backward": {"rev-vdW-DF2_zero_point_change_to_the_top_eV": -0.02, "rev-vdW-DF2_prefactor_over_the_top_at_300_°C_per_s": "8.1e+12", "log10_rate_constant_per_s": {"rev-vdW-DF2": [1.3, 3.3, 4.8], "r²SCAN+rVV10": [0.5, 2.7, 4.2], "optB88-vdW": [1.7, 3.7, 5.1], "RPBE": [1.6, 3.6, 5.0], "range": [1.2, 1.0, 0.9], "range_without_RPBE": [1.2, 1.0, 0.9]}}}, "in_rev-vdW-DF2": {"apart": {"CHC*": "C to 2 Si and 2 Ti; C to 1 Si and 2 Ti", "CH*": "C to 2 Si and 2 Ti", "C*": "C to 3 Si and 2 Ti"}, "along_the_path": {"before": {"eV_against_the_top_on_the_structures_mesh": -0.38, "parting_C1–C2_Å": 1.57, "bonded": "C to 2 Si and 2 Ti; C to 2 Si and 1 Ti"}, "top": {"eV_against_the_top_on_the_structures_mesh": 0.0, "parting_C1–C2_Å": 2.11, "bonded": "C to 2 Si and 2 Ti; C to 2 Si and 1 Ti"}, "after": {"eV_against_the_top_on_the_structures_mesh": -0.4, "parting_C1–C2_Å": 2.74, "bonded": "C to 2 Si and 2 Ti; C to 2 Si and 1 Ti"}}, "at_the_top": {"bonds_to_the_slab_Å": {"C1–Si(s)": [1.85, 1.86], "C1–Ti(s)": [2.13, 2.23], "C2–Si(s)": [1.89, 1.91], "C2–Ti(s)": [2.23]}, "own_bonds_Å": {"C2–H3": 1.09}, "bader_charge_e": -3.26, "bader_charges_e": {"C1": -1.9, "C2": -1.43, "H3": 0.08}, "work_function_eV": {"clean": 4.68, "with_it": 4.58}, "d_band_centre_of_the_bonded_atoms_when_clean_eV": 1.08, "largest_move_of_a_slab_atom_Å": 0.78, "wavenumbers_cm-1": "258i 303 367 499 550 685 774 868 3076", "structure_Å": "C1 0.00 0.00 0.07; C2 -1.65 1.16 0.68; H3 -1.96 0.79 1.66; Ti(s) 1.23 0.49 -1.72; Ti(s) -1.80 -0.24 -1.04; Si(s) 0.15 -1.77 -0.44; Si(s) 0.10 1.83 0.40; Si(s) -2.75 2.06 -0.59"}}, "notes_on_the_results": {"doubts": ["C* moves an atom of the slab by 1.31 Å, so it doesn't simply lie on the face as that was cut.", "The top moves an atom of the slab by 0.78 Å, so it doesn't simply lie on the face as that was cut."]}, "run_times": ["a search for a fragment's poses with the learned potential PET-MAD (75 atoms): 158 s on 16 vCPUs (AMD EPYC).", "a search for a step's saddles with the learned potential PET-MAD (75 atoms): 244 s on 16 vCPUs (AMD EPYC).", "rev-vdW-DF2 search for a saddle and its ends in our DFT code, with the learned potential PET-MAD choosing the steps (75 atoms): 297 s on 16 vCPUs (AMD EPYC).", "rev-vdW-DF2 relaxation of a slab in our DFT code (72 atoms): 25 s on 16 vCPUs (AMD EPYC).", "rev-vdW-DF2 single point on a slab in our DFT code, with a search for lower electronic states, 3 runs (72 to 75 atoms): 15 to 205 s each on 16 vCPUs (AMD EPYC).", "r²SCAN+rVV10 single point on a slab in our DFT code, with a search for lower electronic states, 2 runs (72 to 75 atoms): 68 to 133 s each on 16 vCPUs (AMD EPYC).", "optB88-vdW single point on a slab in our DFT code, with a search for lower electronic states, 2 runs (72 to 75 atoms): 23 to 58 s each on 16 vCPUs (AMD EPYC).", "RPBE single point on a slab in our DFT code, with a search for lower electronic states, 2 runs (72 to 75 atoms): 29 to 31 s each on 16 vCPUs (AMD EPYC).", "searches for saddles and their ends with a learned potential, and not DFT (75 atoms): 22 s on one shared H100.", "rev-vdW-DF2 force constants of an adsorbate by finite differences in our DFT code (75 atoms): 155 s on 16 vCPUs (AMD EPYC)."]}